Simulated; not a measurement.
{"formula": "TmCrO3", "space_group": "Pnma", "property": "electronic permittivity and Born charges", "method": {"name": "HSE06 perturbation theory, with the ions held, on the structure from r²SCAN+U (U = 1 eV on Cr), in its magnetic order", "program": "our DFT code", "known_error": "In our tests of HSE06 on 15 magnetic insulators, beside four in which it gave no value or didn't finish, the electronic permittivity was typically 6% from the measured one, and no crystal's mean error was much over 10%, except in two compounds of Eu, whose values were 20 and 51% too high, but no tested crystal had 4f in the core."}, "notes": ["The indices and the reflectance, at normal incidence, hold well below the gap and above the vibrations, and the polarisability is by Clausius and Mossotti's relation. A single permittivity is a mean over directions, and the single index and the reflectance follow from the mean electronic permittivity. The principal indices are listed lowest first, and the birefringence is their spread.", "Tensors have x along a and y in the plane of a and b, and a Born tensor is that of the atom at its site's listed position, with a row for each direction of the field. An element's sites are numbered in the structure's order.", "The structure's stability wasn't tested in HSE06.", "The remaining notes are on the crystal's structure and ground state.", "Tm is calculated as trivalent, with its 4f electrons held in the core, so their moment and levels are left out. Its PAW file is pslibrary's, regenerated with an added f projector that was set by agreement with VASP.", "Tm's empty 4f level may really lie below the conduction band, and narrow the gap.", "In our tests on oxides, the gap in r²SCAN with a U missed measured ones by 0.5 eV on average, and was about as often too wide as too narrow.", "r²SCAN+U can choose the wrong magnetic order, or give one to a crystal that really has none."], "caution": "Some of these results are doubtful; see the notes after them.", "structure": {"cell": {"a": 5.503, "b": 7.476, "c": 5.169}, "sites": [["Tm", "4c", 0.072, 0.25, 0.4791], ["Cr", "4a", 0, 0, 0], ["O", "4c", 0.4578, 0.25, 0.6168], ["O", "8d", 0.1955, 0.5589, 0.6896]], "relaxed_in": "r²SCAN+U (U = 1 eV on Cr)", "starting_structure": "a calculated one from the Materials Project"}, "values": {"electronic_permittivity": 4.57, "refractive_index": 2.14, "principal_refractive_indices": [2.118, 2.135, 2.158], "birefringence": 0.04, "reflectance_below_the_gap": 0.131, "electronic_polarisability_Å3_per_formula_unit": 6.89, "electronic_permittivity_tensor": [[4.65, 0, 0], [0, 4.49, 0], [0, 0, 4.56]], "born_charges_e": [{"site": "Tm", "mean": 3.83, "tensor": [[3.93, 0, 0.16], [0, 3.61, 0], [0.2, 0, 3.94]]}, {"site": "Cr", "mean": 3.33, "tensor": [[3.45, -0.09, -0.06], [-0.16, 3.3, -0.2], [0.23, 0.23, 3.23]]}, {"site": "O1", "mean": -2.39, "tensor": [[-1.85, 0, -0.38], [0, -3.1, 0], [-0.31, 0, -2.21]]}, {"site": "O2", "mean": -2.38, "tensor": [[-2.76, 0.17, 0.56], [0.14, -1.91, -0.04], [0.57, -0.11, -2.48]]}]}, "ground_state": {"method": "r²SCAN+U", "program": "our DFT code", "energy_above_hull_meV_per_atom": 0, "magnetic_order_without_4f_moments": "antiferromagnetic"}, "notes_on_the_results": {"notes": ["The field's k-mesh was a little too coarse. So HSE06's response is corrected by half of the change that PBEsol+U shows from that mesh to a converged one, since HSE06's electronic permittivity changed by about that share in our tests. Uncorrected, the mean electronic permittivity is 4.54.", "The remaining notes are on the crystal's structure and ground state.", "Learned potentials relaxed some other structures of this formula and put them higher, and DFT didn't calculate them, so one may still be lower."]}, "run_times": {"this_property": ["Our DFT code, HSE06 single point (20 atoms, 18 k-points, spin-polarised): 93 s on 16 vCPUs (AMD EPYC).", "Our DFT code, HSE06 DFPT permittivity and Born charges with their ground state (20 atoms, 18 k-points, spin-polarised): 13 min on 16 vCPUs (AMD EPYC).", "Our DFT code, PBEsol+U single point (20 atoms, 54 k-points, spin-polarised): 28 s on 4 vCPUs (AMD EPYC).", "Our DFT code, PBEsol+U single point (20 atoms, 200 k-points, spin-polarised): 18 s on 16 vCPUs (AMD EPYC).", "Our DFT code, PBEsol+U single point with band energies, 2 runs (20 atoms, 200 k-points, spin-polarised): 30 s (bands at 101 k-points) and 32 s (bands at 56 k-points) on 16 vCPUs.", "Our DFT code, PBEsol+U DFPT permittivity and Born charges with their ground state, 2 runs (20 atoms, spin-polarised): 54 s (18 k-points) and 4.7 min (72 k-points, 288-point k-mesh for the field's response in a reduced basis) on 16 vCPUs (AMD EPYC).", "Together these used 5.7 vCPU-hours."]}}